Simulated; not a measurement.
{"formula": "Y2ScMg8", "space_group": "C2/m", "property": "Bader charges", "method": {"name": "r²SCAN, with Bader's analysis of the density", "program": "our DFT code", "known_error": "In our tests on over 100 crystals, our DFT code's and VASP's mean charges of an element differed by 0.01 e in the median, and by about 0.3 e at most, in perchlorates, where our DFT code's match a calculation with all the electrons."}, "notes": ["Sites are numbered by element in the order of the structure's list, and are given only where an element's atoms differ by 0.05 e or more.", "A Bader charge is not an oxidation state: in a salt it's usually smaller, and in an alloy it also counts how the atoms share the space.", "Our own script averages the atoms' charges, and gives any maximum of the density on a bond between two like atoms of a non-metal or metalloid to those atoms.", "Electrons between the atoms, as in an electride, count as an atom's unless the density has a maximum there."], "values": {"mean_charges_e": {"Y": 0.92, "Sc": 0.75, "Mg": -0.32}, "charges_of_unlike_sites_e": {"Mg1": -0.72, "Mg2": -0.61, "Mg3": 0.33, "Mg4": -0.3}, "mean_basin_volumes_Å3": {"Y": 24.1, "Sc": 20.3, "Mg": 25.1}}, "structure": {"cell": {"a": 15.816, "b": 4.986, "c": 7.168, "beta": 107.61}, "sites": [["Y", "4i", 0.2776, 0, 0.3532], ["Sc", "2a", 0, 0, 0], ["Mg", "4i", 0.087, 0, 0.4509], ["Mg", "4i", 0.1701, 0, 0.888], ["Mg", "4i", 0.3599, 0, 0.8558], ["Mg", "4i", 0.476, 0, 0.2779]], "relaxed_in": "r²SCAN", "starting_structure": "a calculated one from the Alexandria database"}, "ground_state": {"method": "r²SCAN", "program": "our DFT code", "energy_above_hull_meV_per_atom": 52, "magnetic_order": "none"}, "run_times": {"this_property": ["Our DFT code, r²SCAN single point with Bader charges (11 atoms, 360 k-points): 14 s on 16 vCPUs (Intel Xeon)."]}}